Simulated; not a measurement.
{"formula": "Sc2Mn4Al3C3", "space_group": "C2/c", "property": "electric field gradients and quadrupole couplings", "method": {"name": "r²SCAN", "program": "dft", "known_error": "In our tests on 74 crystals, none a known magnet or with a U, 83 quadrupole couplings lay typically 10% from the measured ones, but small ones can be far off, and in four salts with nearly degenerate d orbitals Fe's Mössbauer splittings were mostly 1.6 to 3 times too large."}, "notes": ["The gradients are for atoms at rest. Vzz is the tensor's principal value of largest size. A coupling is the size of eQVzz/h, for the isotope's tabulated quadrupole moment Q (Stone, IAEA, INDC(NDS)-0833, 2021). A site's number counts its element's sites in the structure's order.", "The remaining notes are on the crystal's structure and ground state.", "r²SCAN can give a metal moments that are too large, or that the real one lacks, and can choose the wrong order."], "caution": "The crystal's structure or ground state is in some doubt; see the notes after the results.", "values": {"sites": {"Sc": {"Vzz_1e21_V_per_m2": -1.2, "asymmetry": 0.36, "isotope": "45Sc", "quadrupole_coupling_size_MHz": 6.37, "highest_NQR_line_MHz": 1.35}, "Mn1": {"Vzz_1e21_V_per_m2": -1.7, "asymmetry": 0.27, "isotope": "55Mn", "quadrupole_coupling_size_MHz": 13.5, "highest_NQR_line_MHz": 4.0}, "Mn2": {"Vzz_1e21_V_per_m2": -1.88, "asymmetry": 0.39, "isotope": "55Mn", "quadrupole_coupling_size_MHz": 15.0, "highest_NQR_line_MHz": 4.38}, "Al1": {"Vzz_1e21_V_per_m2": -1.03, "asymmetry": 0.56, "Vzz_axis": "at 85° to its shortest bond (to Al)", "isotope": "27Al", "quadrupole_coupling_size_MHz": 3.64, "highest_NQR_line_MHz": 1.04}, "Al2": {"Vzz_1e21_V_per_m2": -1.26, "asymmetry": 0.57, "Vzz_axis": "at 88° to its shortest bond (to Al)", "isotope": "27Al", "quadrupole_coupling_size_MHz": 4.47, "highest_NQR_line_MHz": 1.27}, "C1": {"Vzz_1e21_V_per_m2": 0.56, "asymmetry": 0.56}, "C2": {"Vzz_1e21_V_per_m2": 0.79, "asymmetry": 0.36}}}, "structure": {"cell": {"a": 9.027, "b": 5.217, "c": 13.11, "beta": 103.46}, "sites": [["Sc", "8f", 0.0428, 0.0813, 0.8871], ["Mn", "8f", 0.1083, 0.4072, 0.075], ["Mn", "8f", 0.2298, 0.4209, 0.425], ["Al", "4e", 0, 0.4266, 0.25], ["Al", "8f", 0.2443, 0.1591, 0.2504], ["C", "4c", 0.25, 0.25, 0], ["C", "8f", 0.0882, 0.2648, 0.4998]], "relaxed_in": "r²SCAN", "starting_structure": "a calculated one from the Open Quantum Materials Database"}, "ground_state": {"method": "r²SCAN", "program": "dft", "energy_above_hull_meV_per_atom": 11, "magnetic_order": "ferrimagnetic", "kind_of_order_is_decided_in_this_method": false}, "notes_on_the_results": {"notes": ["By Löwdin's projections, Al1's p orbital along the axis of Vzz holds 0.97 electrons, and the two across it 0.81 each on average; Al2's p orbital along the axis of Vzz holds 0.99 electrons, and the two across it 0.81 each on average. These counts move charge from anions to cations, so they compare only between sites with like neighbours, and to about 0.03 electron. In our tests an imbalance of under 0.2 electron followed the gradient poorly.", "At Sc, Mn1, Mn2, C1 and C2, a coarser mesh of k-points may change the gradient by up to a quarter, or by 0.04 × 10²¹ V/m² where it is small.", "The gradients are those of the magnetic state, whose order, uneven filling of the orbitals or slight distortion can give a site a gradient or an asymmetry that the structure's symmetry forbids. Where it makes a site's atoms differ, the largest is given. Vzz runs from −1.26 to −1.22 at Al2, from −1.20 to −0.82 at Sc, from −1.70 to +1.24 at Mn1 and from −1.88 to +1.31 at Mn2. An NQR line leaves out the hyperfine field of that order, which would split it.", "The remaining notes are on the crystal's structure and ground state.", "The magnetic order is undecided, since the runs disagree on how the lowest states rank.", "In its magnetic order, a distortion shifts atoms by up to 0.05 Å, which is averaged out in the structure that is given."]}, "run_times": {"this_property": ["r²SCAN single point with electric field gradients, 2 runs (24 atoms, spin-polarised): 3.1 min (297 k-points) and 6.2 min (676 k-points) on 16 vCPUs (AMD EPYC).", "r²SCAN single point (24 atoms, 297 k-points, spin-polarised): 4.9 min on 16 vCPUs (AMD EPYC).", "Together these used 3.8 vCPU-hours."]}}